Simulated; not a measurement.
{"formula": "Y2Cu4P5", "space_group": "I4/mmm", "property": "Bader charges", "method": {"name": "r²SCAN, with Bader's analysis of the density", "program": "our DFT code", "known_error": "In our tests on over 100 crystals, our DFT code's and VASP's mean charges of an element differed by 0.01 e in the median, and by about 0.3 e at most, in perchlorates, where our DFT code's match a calculation with all the electrons."}, "notes": ["Sites are numbered by element in the order of the structure's list, and are given only where an element's atoms differ by 0.05 e or more.", "A Bader charge is not an oxidation state: in a salt it's usually smaller, and in an alloy it also counts how the atoms share the space.", "Our own script averages the atoms' charges, and gives any maximum of the density on a bond between two like atoms of a non-metal or metalloid to those atoms.", "Electrons between the atoms, as in an electride, count as an atom's unless the density has a maximum there."], "values": {"mean_charges_e": {"Y": 1.79, "Cu": 0.26, "P": -0.93}, "charges_of_unlike_sites_e": {"P1": -0.66, "P2": -0.72, "P3": -1.26}, "mean_basin_volumes_Å3": {"Y": 14.3, "Cu": 11.7, "P": 20.1}}, "structure": {"cell": {"a": 3.766, "c": 24.821}, "sites": [["Y", "4e", 0, 0, 0.1602], ["Cu", "8g", 0, 0.5, 0.0555], ["P", "2a", 0, 0, 0], ["P", "4d", 0, 0.5, 0.25], ["P", "4e", 0, 0, 0.3862]], "relaxed_in": "r²SCAN", "starting_structure": "a calculated one, made by putting other elements into a structure from the Materials Project or the Crystallography Open Database and relaxing it with the learned potential PET-OMat"}, "ground_state": {"method": "r²SCAN", "program": "our DFT code", "energy_above_hull_meV_per_atom": 42, "magnetic_order": "none"}, "run_times": {"this_property": ["Our DFT code, r²SCAN single point with Bader charges (11 atoms, 484 k-points): 31 s on 4 vCPUs (AMD EPYC)."]}}